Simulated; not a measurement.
{"formula": "NdPdSb2", "space_group": "P4/nmm", "property": "Mössbauer parameters", "of": {"nucleus": "121Sb"}, "method": {"name": "r²SCAN", "program": "our DFT code", "known_error": "In our tests its isomer shifts missed 16 measured ones by 0.5 mm/s on average, and its quadrupole couplings missed 83 measured ones of various elements, three of them Sb's, by 10% in the median."}, "notes": ["The parameters are for atoms at rest. Velocities are for the γ ray of 37.13 keV. The coupling is eQVzz, for the ground level's tabulated quadrupole moment Q of −543 mb (Stone, IAEA, INDC(NDS)-0833, 2021). A site's number counts its element's sites in the structure's order.", "The isomer shift is against InSb, from the density at the nucleus by a straight line that is fitted to the measured shifts of 16 sites. In our tests that line put InSb itself at +0.47 mm/s, and not at zero. How well it ranks similar crystals hasn't been tested. Any hyperfine field from the 4f moments of Nd is left out.", "Spin–orbit coupling is left out, which can move the gradients at and beside Sb. In our tests it moved some heavy elements' by next to nothing, and Bi's in Bi₂Se₃ by over half.", "The remaining notes are on the crystal's structure and ground state.", "Nd is calculated as trivalent, with its 4f electrons held in the core, so their moment and levels are left out. Its PAW file is pslibrary's, regenerated with an added f projector that was set by agreement with VASP.", "The ground state's values with spin–orbit coupling are our DFT code's without it, plus the changes that VASP finds in r²SCAN, since our DFT code can't add it with our PAW files that hold 4f electrons in the core."], "structure": {"origin_choice": 2, "cell": {"a": 4.476, "c": 9.943}, "sites": [["Nd", "2c", 0.25, 0.25, 0.2495], ["Pd", "2a", 0.75, 0.25, 0], ["Sb", "2b", 0.75, 0.25, 0.5], ["Sb", "2c", 0.25, 0.25, 0.8507]], "relaxed_in": "r²SCAN", "starting_structure": "a calculated one from the Materials Project"}, "values": {"sites": {"Sb1": {"isomer_shift_mm_per_s": -1.31, "quadrupole_coupling_mm_per_s": 15.67, "Vzz_1e21_V_per_m2": -35.7, "asymmetry": 0, "Vzz_axis": "along c"}, "Sb2": {"isomer_shift_mm_per_s": 1.04, "quadrupole_coupling_mm_per_s": -4.31, "Vzz_1e21_V_per_m2": 9.82, "asymmetry": 0, "Vzz_axis": "along c"}}, "mean_isomer_shift_mm_per_s": -0.14}, "ground_state": {"method": "r²SCAN", "program": "our DFT code", "energy_above_hull_meV_per_atom": 18, "magnetic_order_without_4f_moments": "none"}, "notes_on_the_results": {"notes": ["By Löwdin's projections, Sb1's valence shell holds 1.70 s and 3.40 p electrons, of which the p orbital along the axis of Vzz holds 1.37 electrons, and the two across it 1.01 each on average; Sb2's valence shell holds 1.56 s and 3.60 p electrons, of which the p orbital along the axis of Vzz holds 1.15 electrons, and the two across it 1.22 each on average. These counts move charge from anions to cations, so they compare only between sites with like neighbours, and to about 0.03 electron. In our tests such counts followed large changes of a gradient, but not always those of about 10%. In a few test crystals an s electron was worth about −19 mm/s of shift, and a p electron +1."]}, "run_times": {"this_property": ["Our DFT code, r²SCAN single point with electric field gradients (8 atoms, 1,944 k-points): 18 s on 16 vCPUs (AMD EPYC).", "Our DFT code, r²SCAN single point with electric field gradients (8 atoms, 968 k-points): 37 s on 4 vCPUs (AMD EPYC).", "Our DFT code, r²SCAN single point (8 atoms, 432 k-points): 28 s on 4 vCPUs (AMD EPYC).", "Together these used 9.1 vCPU-minutes."]}}